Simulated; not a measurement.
{"formula": "IrCuZn4", "space_group": "Cmcm", "property": "plasma frequency and Fermi velocity", "method": {"name": "r²SCAN", "program": "The DFT code and BoltzTraP2 26.3.1", "known_error": "In our tests on 28 metals, its plasma frequencies missed the measured ones by 13% in the median and were mostly too high, most of all in the magnets Fe and FeSn, at 1.7 and 2.6 times the measured."}, "notes": ["BoltzTraP2 interpolated the bands from 594 irreducible k-points. The sums over the Fermi surface are at 300 K, without spin–orbit coupling. The plasma frequency is Drude's, unscreened. All electrons are taken to have one mean free path λ, which isn't calculated. Correlations that make electrons heavier are left out."], "caution": "The crystal's structure or ground state is in some doubt; see the notes after the results.", "structure": {"cell": {"a": 4.125, "b": 9.4, "c": 8.202}, "sites": [["Ir", "4c", 0, 0.1684, 0.25], ["Cu", "4c", 0, 0.8483, 0.25], ["Zn", "4a", 0, 0, 0], ["Zn", "4c", 0, 0.4853, 0.25], ["Zn", "8f", 0, 0.3255, 0.5224]], "relaxed_in": "r²SCAN", "starting_structure": "a calculated one from the Alexandria database"}, "values": {"plasma_frequency_eV": 4.65, "rms_fermi_velocity_1e5_m_per_s": 7.09, "resistivity_times_mean_free_path_1e-16_ohm_m2": 16.9, "lowest_plasma_frequency_eV": 3.78, "highest_plasma_frequency_eV": 5.61, "resistivity_times_mean_free_path_along_best_axis_1e-16_ohm_m2": 11.7, "resistivity_times_mean_free_path_along_worst_axis_1e-16_ohm_m2": 24.8}, "ground_state": {"method": "r²SCAN", "program": "dft", "energy_above_hull_meV_per_atom": 45, "magnetic_order": "none"}, "notes_on_the_results": {"notes": ["The plasma frequency is 5.61 eV along a, 4.38 along c and 3.78 along b, with a root mean square of 4.65. On their own k-mesh, these sums have 0.22 states per eV and atom at the Fermi level.", "The resistivity times λ is 11.7 × 10⁻¹⁶ Ω m² along a, 19.5 along c and 24.8 along b, with a harmonic mean of 16.9.", "The remaining notes are on the crystal's structure and ground state.", "The crystal's relaxation moved far from the starting structure."]}, "run_times": {"this_property": ["r²SCAN single point with band energies, 5 runs (12 atoms, 320 k-points): from 7 s (bands at 90 k-points) to 23 s (bands at 594 k-points) on 16 vCPUs, summing to 83 s.", "BoltzTraP2, band interpolation and Boltzmann transport, 3 runs (12 atoms, 4 bands): from 5 s (90 irreducible k-points) to 7 s (594 irreducible k-points) on 4 vCPUs (Intel Xeon), summing to 18 s.", "Together these used 23 vCPU-minutes."]}}